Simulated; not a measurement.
{"step": "BH2Cl* → BHCl* + H*", "face": "Rh(211)", "about": "Part of a network of reactions for the thermal atomic layer deposition of Rh on itself. The slab was cut from the crystal at rev-vdW-DF2's lattice (a = 3.811 Å), and is 8.4 Å thick, with its lowest 50% of atoms held. It has (111) terraces three atoms wide, between (100) steps. In rev-vdW-DF2's tests of this slab with Cl, CO and an adatom, a finer k-mesh than the energies' moved an energy of adsorption by up to 0.02 eV (1.3%), a wider cell (where the site was the same) by 0.006 eV (0.4%), and more held layers by 0.03 eV (1.7%), where the percentages are of those energies' mean size. The clean slab has no moment in rev-vdW-DF2, but r²SCAN+rVV10 has a magnetic state that is 2 meV an atom lower, which isn't used.", "method": "Plane-wave PAW DFT in our DFT code. rev-vdW-DF2 made the structures and vibrations, from starts that learned potentials proposed, and r²SCAN+rVV10, optB88-vdW and RPBE are single points on those structures. optB88-vdW is close kin to rev-vdW-DF2, so their agreement shows little, and RPBE has no dispersion, so it binds large fragments too weakly. A star marks what is adsorbed. Each fragment is alone in its cell on a clean face, where a film that grows is crowded and rough. Energies are electronic, with no zero-point energy unless they say so. The slab is Rh72, with its lowest 36 atoms held, in a cell of 1.07 nm² by 25 Å, with a dipole correction. Its k-mesh is 2×2 shifted for structures and 3×3 for energies, which are extrapolated from a Gaussian smearing of 0.2 eV. Each energy had a search for lower electronic states. rev-vdW-DF2's also tested for a magnet, and the other methods have spin only where it found one. Wavenumbers are with the slab held still, so by the reduced mass the stretch of a bond to one of its atoms is too low, by up to about half where that atom is much the lighter. Reactants and products are each at their lowest found, and apart, from runs that aren't among those timed here. Free molecules and solids were relaxed in rev-vdW-DF2 too, in cells and meshes of their own, and each method has one cutoff for them and the slab. Atoms count as bonded within 1.22 times the sum of their covalent radii plus 0.1 Å, and hollows of different stacking aren't told apart.", "search": "The learned potential PET-MAD began 18 scans and 40 guesses with the bonds half made, and refined the lowest, which it also tried at 24 other places. Another learned potential climbed from 32 copies of the lowest tops. DFT tried 2 of the lowest paths, and a lower one may exist. Moves between sites and conformers are taken to be faster than the step. One calculator jumped between all these structures, which is the likely cause of any warning on its trajectory's energy.", "known_errors": ["Against 15 barriers of small molecules on Ru, Rh, Ir and NiAl, derived from measurements (three are those of functionals that match molecular beams, one of them RPBE), the mean absolute error was 0.41 eV (46% of the mean size) in rev-vdW-DF2, 0.50 (55%) in r²SCAN+rVV10, 0.35 (39%) in optB88-vdW and 0.16 (18%) in RPBE. On average rev-vdW-DF2 put the 7 from the gas 0.56 eV (77%) too low, the 5 splittings on the surface 0.29 eV (31%) too low and the 3 recombinations 0.28 eV (22%) too high. In rev-vdW-DF2, 29 differences between them of over 0.2 eV (0.87 on average) were 58% off, and 86% had the right sign. So rev-vdW-DF2 missed our pass mark (0.2 eV and 25%, with differences under 50% off and 85% right in sign). RPBE met it. Trends between faces are barely tested. No measured case had a halogen, a precursor or a large ligand, or was on Mo or a silicide.", "A random 162 steps were searched again on PET-MAD alone, about three times as hard and from another seed. In rev-vdW-DF2 its top was over 0.1 eV lower (about 14% of a typical barrier) in 24, and that much higher in 11. Only 10 of the lower ones were converged saddles that lead to the products, and those were at most 0.5 eV lower.", "As a test of the program alone, VASP made r²SCAN+rVV10 single points on the same structures for 1099 steps of smaller fragments without spin. Its barriers differed from our DFT code's by a mean 0.004 eV (0.6% of their mean size), and by at most 0.03."], "outcome": "The top is a saddle that was converged on DFT's forces, with a negative curvature along its mode. DFT relaxations from its two sides gave the structures before and after it. Those could stop at 0.05 eV/Å, so either may be a shelf and no true minimum.", "top_above_the_reactants_eV": {"rev-vdW-DF2": 0.05, "r²SCAN+rVV10": 0.04, "optB88-vdW": 0.06, "RPBE": 0.05, "range": "0.02 eV, of values near zero (0.02 eV without RPBE)"}, "top_above_the_free_molecule_eV": {"rev-vdW-DF2": -2.47, "r²SCAN+rVV10": -2.87, "optB88-vdW": -2.27, "RPBE": -1.55, "range": "1.32 eV, 58% of their mean size (0.60 eV without RPBE)", "signs": "agree"}, "reaction_energy_eV": {"rev-vdW-DF2": -0.35, "r²SCAN+rVV10": -0.44, "optB88-vdW": -0.31, "RPBE": -0.3, "range": "0.14 eV, 40% of their mean size (0.13 eV without RPBE)", "signs": "agree"}, "rates": {"about": "By transition-state theory, at kT/h over the highest in free energy of the top and the two sides, with no tunnelling, diffusion or count of equivalent paths. Where two fragments meet, a constant is per site, and is to be multiplied by both coverages. The adsorbate's atoms vibrate harmonically on a rigid slab, with imaginary modes and those under 50 cm⁻¹ raised to that, which understates the entropy of what is loosely bound.", "°C": [200, 300, 400], "forward": "In every method its free energy only falls, so it's at the theory's ceiling of kT/h, about 1e13 per s.", "backward": {"rev-vdW-DF2_zero_point_change_to_the_top_eV": -0.01, "rev-vdW-DF2_prefactor_over_the_top_at_300_°C_per_s": "7.4e+12", "log10_rate_constant_per_s": {"rev-vdW-DF2": [8.5, 9.3, 9.9], "r²SCAN+rVV10": [7.6, 8.6, 9.2], "optB88-vdW": [9.0, 9.7, 10.2], "RPBE": [9.0, 9.7, 10.3], "range": [1.4, 1.1, 1.1], "range_without_RPBE": [1.4, 1.1, 1.0]}}, "from_the_gas": {"about": "Of an ideal gas that is trapped at every collision, and then either leaves or takes this step, on 15 sites a nm².", "collisions_per_site_and_s_at_10_Pa": [12000.0, 11000.0, 9700.0], "log10_chance_per_collision": {"rev-vdW-DF2": [0.0, 0.0, 0.0], "r²SCAN+rVV10": [0.0, 0.0, 0.0], "optB88-vdW": [0.0, 0.0, 0.0], "RPBE": [0.0, 0.0, 0.0], "range": [0.0, 0.0, 0.0], "range_without_RPBE": [0.0, 0.0, 0.0]}}}, "in_rev-vdW-DF2": {"apart": {"BH2Cl*": "B to 3 Rh; H to 1 Rh (×2); Cl to 1 Rh", "BHCl*": "B to 3 Rh; H to 1 Rh; Cl to 2 Rh", "H*": "H to 2 Rh"}, "along_the_path": {"before": {"eV_against_the_top_on_the_structures_mesh": -0.05, "parting_B1–H3_Å": 1.41, "bonded": "B to 3 Rh; H to 1 Rh (×2); Cl to 1 Rh"}, "top": {"eV_against_the_top_on_the_structures_mesh": 0.0, "parting_B1–H3_Å": 1.83, "bonded": "B to 3 Rh; H to 1 Rh (×2); Cl to 1 Rh"}, "after": {"eV_against_the_top_on_the_structures_mesh": -0.18, "parting_B1–H3_Å": 3.17, "bonded": "B to 3 Rh; H to 1 Rh; H to 3 Rh; Cl to 1 Rh"}}, "at_the_top": {"bonds_to_the_slab_Å": {"B1–Rh(s)": [2.1, 2.1, 2.14], "H2–Rh(s)": [1.67], "H3–Rh(s)": [1.59], "Cl4–Rh(s)": [2.5]}, "own_bonds_Å": {"B1–H2": 1.44, "B1–Cl4": 1.88}, "bader_charge_e": -0.04, "bader_charges_e": {"B1": 0.84, "H2": -0.23, "H3": -0.07, "Cl4": -0.58}, "work_function_eV": {"clean": 5.15, "with_it": 5.05}, "d_band_centre_of_the_bonded_atoms_when_clean_eV": -1.8, "largest_move_of_a_slab_atom_Å": 0.17, "wavenumbers_cm-1": "319i 85 151 216 329 394 425 516 652 966 1736 1950", "structure_Å": "B1 0.00 0.00 0.44; H2 -0.42 1.28 0.96; H3 1.73 -0.20 1.00; Cl4 -0.74 -1.09 1.77; Rh(s) -0.62 -0.75 -1.42; Rh(s) -0.27 1.84 -0.61; Rh(s) 1.85 0.10 -0.56; Rh(s) -1.99 -2.43 0.07"}}, "notes": ["No barrier was sought between the gas and its adsorbed state."], "run_times": ["a search for a fragment's poses with the learned potential PET-MAD (76 atoms): 322 s on 16 vCPUs (Intel Xeon).", "a search for a step's saddles with the learned potential PET-MAD (76 atoms): 912 s on 16 vCPUs (Intel Xeon).", "rev-vdW-DF2 search for a saddle and its ends in our DFT code, with the learned potential PET-MAD choosing the steps (76 atoms): 749 s on 16 vCPUs (Intel Xeon).", "rev-vdW-DF2 relaxation of a slab in our DFT code (72 atoms): 34 s on 16 vCPUs (AMD EPYC).", "rev-vdW-DF2 single point on a slab in our DFT code, with a search for lower electronic states, 3 runs (72 to 76 atoms): 25 to 374 s each on 16 vCPUs (AMD EPYC).", "r²SCAN+rVV10 single point on a slab in our DFT code, with a search for lower electronic states, 2 runs (72 to 76 atoms): 122 to 264 s each on 16 vCPUs (AMD EPYC, Intel Xeon).", "optB88-vdW single point on a slab in our DFT code, with a search for lower electronic states, 2 runs (72 to 76 atoms): 38 to 80 s each on 16 vCPUs (AMD EPYC, Intel Xeon).", "RPBE single point on a slab in our DFT code, with a search for lower electronic states, 2 runs (72 to 76 atoms): 29 to 49 s each on 16 vCPUs (AMD EPYC).", "searches for saddles and their ends with a learned potential, and not DFT (76 atoms): 29 s on one shared H100.", "rev-vdW-DF2 force constants of an adsorbate by finite differences in our DFT code (76 atoms): 376 s on 16 vCPUs (AMD EPYC)."]}